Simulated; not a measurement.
{"film": "amorphous InGaZnO₄ of low density (4.75 g/cm³)", "defect": "an oxygen vacancy", "method": "Plane-wave PAW DFT in VASP 6.6.1, with the potentials In_d, Ga_d_GW, Zn, O and H, at 450 eV, in a periodic amorphous cell of about 72 metal atoms, made self-consistent at the one k-point (¼, ¼, ¼). Each run begins with a rough one in PBEsol, which in a charged cell gives a BRMIX warning, as it starts from neutral atoms. Every run is a single point at a structure that r²SCAN relaxed in our DFT code, in a cell that a learned potential had quenched. A defect's structure is a minimum from a search about one site. It needn't be the lowest there, nor its charge the stable one. The cell has one defect for about 100 O, and a uniform background cancels any charge. Its O are matched to the perfect film's by the least movement, which also names any vacant site, and a distance from the defect is from the nearest of that site and its H. r²SCAN and LAK are meta-GGAs, and HSE06 is a screened hybrid. A shift is a core electron's binding energy, as XPS sees it, less its element's mean in the perfect cell. An initial-state shift has no hole, and is that of the depth of r²SCAN's 1s level, for the metals too. A shift with the hole comes from the cost in total energy of taking an electron from one atom's O 1s, In 3d, Ga 2p or Zn 2p shell and out of the cell, while the valence electrons relax, without spin, and the atoms and the other core electrons are held. That cost less the 1s level's depth is set against its mean over eight O, or two atoms of that metal, drawn at random from the perfect cell, and the difference is added to the initial-state shift. A defect's cell is aligned with the perfect one on the levels of the half of the atoms that lie furthest from the defect. The atoms described are any hydroxyl's O, the nearest metal to any H on metal and, where electrons are trapped, the nearby metal or pair of metals whose spheres gain most s electrons in r²SCAN. Beside an H, those must also match the metals that hold the electrons in our DFT code. If that leaves no O or no metal, the most changed one is added, which is that within 4 Å whose 1s level the defect moves most, up or down. In, Ga and Zn count as bonded to O within 2.65, 2.35 and 2.5 Å, and to H within 2.45, 2.2 and 2.25, and H to O within 1.3.", "film's_making": "The film is modelled by 8 cubic, periodic and stoichiometric cells of 168 atoms, with no surface and no hydrogen of their own. A learned potential cooled each from a melt, at 10 K/ps from 1,900 to 700 K, in a swollen box that it then released, which left it less dense, with wider voids. r²SCAN relaxed the cells to zero pressure, though a cube keeps a shear stress of about 1 GPa, and aged them: it put a vacancy (neutral, and +2) or a proton at each O, or a hydride beside each metal atom, relaxed, undid that and relaxed again, and kept any form that was over 0.04 eV lower with no O–O or metal–metal bond. A wider search can still find lower ones. A sputtered or ALD film isn't made so, and its structure may differ.", "known_errors": "An initial-state shift can have the wrong sign beside a defect: in our first 450 or so defects, r²SCAN's hole added 0.4 to 1.0 eV at a hydroxyl, and took 0.3 to 1.0 eV from a metal with trapped electrons, 0.2 ± 0.1 from a hydride's metal and 0.1 ± 0.2 from an O beside a vacancy. Beside a charged defect that was alone, with no free carriers, the shifts would be roughly 0.2 eV higher for each positive charge and lower for each negative one, which can be 100% of them, and that isn't added. The few drawn atoms leave the zero of the shifts with a hole unsure by about 0.04 eV, or 8% of a shift of 0.5 eV. In five defects' cells, a cutoff of 600 eV or four k-points moved r²SCAN's shifts by at most 0.01 eV, or 2% of their mean size. Between gases, such shifts were within about 5% of those of PySCF with all electrons, though each metal had only two or three gases. No larger cell was tried, and no second code has repeated a film.", "lab_check": "Against hydroxyls' measured O 1s shifts in eight crystalline hydroxides and oxyhydroxides, r²SCAN's were 14% (0.16 eV) off on average, mostly too small, which passes our bar of 25%. LAK's and HSE06's were 12% off. In amorphous InGaZnO₄, ZnGa₂O₄ and ZnAl₂O₄, seven separations of O 1s from a metal's line, less the same in that metal's own oxide, were 92% (0.23 eV) off in r²SCAN, which misses that bar, though the sources themselves scatter by 0.1 to 0.3 eV. The shifts of metal–metal bonds in GaSe and InSe had the right sign and were 33% too small, but are too few for a test. No shift at a vacancy or a hydride was checked.", "series": "XPS shifts: oxygen vacancies in amorphous InGaZnO₄ of low density (4.75 g/cm³)", "cell": {"name": "cell 4, site 149", "atoms_with_no_defect": "In24 Ga24 Zn24 O96", "side_Å": 13.71, "film's_density_g/cm³": 4.75}, "charge": "0", "metals_about_the_vacant_site_in_the_perfect_film": "Ga2Zn", "atoms_within_4_Å_of_the_defect_or_described_below,_by_their_numbers_in_this_cell,_xyz_in_Å": "the vacant site: 0.00 0.00 0.00; O 111: 0.02 0.54 1.46; Ga 41: 1.78 0.25 0.99; Ga 35: -1.87 0.75 1.21; Zn 62: -0.51 -0.48 -2.52; O 154: 2.64 0.04 -0.63; O 124: 0.36 1.22 -2.48; O 142: -2.35 1.48 -0.39; O 110: -0.69 -2.27 -1.56; O 107: -2.77 -0.99 0.69; O 104: 1.93 -1.08 2.35; O 126: 2.76 1.72 1.53; In 9: 2.32 0.60 -2.70; In 17: 0.54 0.16 3.57; O 75: -0.68 -3.37 1.32; O 101: -2.47 -0.40 -2.73; Zn 57: -2.02 -2.28 2.16; In 22: -2.90 -1.97 -1.33; Zn 56: 0.72 -2.77 2.42; O 96: 1.40 -1.28 -3.35; Zn 66: -0.18 3.03 -2.43; O 152: -0.65 -1.64 3.53; Ga 40: -0.87 -3.85 -0.42", "atoms": [{"line": "O 1s of atom 96", "is": "the most changed O within 4 Å", "neighbours_(and_how_many_O_each_metal_has)": "Ga at 1.92 Å (4 O), In at 2.19 Å (5 O), In at 2.23 Å (5 O), Zn at 2.23 Å (4 O)", "from_the_defect_Å": 3.85, "in_the_perfect_film": "Ga at 1.88 Å (4 O), In at 2.14 Å (5 O), In at 2.19 Å (5 O)", "moved_from_there_Å": 0.13, "initial-state_shift_in_r²SCAN_eV": 0.03, "of_which_the_change_from_the_perfect_film_eV": 0.47, "shift_with_the_hole_eV": {"r²SCAN": -0.2, "LAK": -0.2, "HSE06": -0.21}}, {"line": "Ga 2p of atom 35", "is": "a metal with a share of the trapped electrons", "neighbours": "O at 1.82, 1.91 and 2.03 Å; nearest metal Zn at 2.49 Å", "from_the_defect_Å": 2.35, "in_the_perfect_film": "O at 1.79, 1.82, 1.85 and 1.95 Å; nearest metal Zn at 3.12 Å", "moved_from_there_Å": 0.59, "s_electrons_gained_in_r²SCAN": 0.09, "initial-state_shift_in_r²SCAN_eV": 0.47, "of_which_the_change_from_the_perfect_film_eV": 0.21, "shift_with_the_hole_eV": {"r²SCAN": -0.04, "LAK": -0.03, "HSE06": -0.07}}], "other_atoms_within_4_Å": {"columns": "the atom (and its neighbours), its distance from the defect in Å, its initial-state shift in r²SCAN, and the change in that from the perfect film, in eV", "rows": ["O 111 (InGa2, was InGaZn) 1.56 0.41 -0.22", "Ga 41 (4 O) 2.05 0.52 0.06", "Zn 62 (4 O) 2.62 0.45 0.30", "O 154 (In2GaZn) 2.71 0.62 0.23", "O 124 (InZn2) 2.79 0.01 0.25", "O 142 (GaZn2) 2.81 -0.22 0.03", "O 110 (In2GaZn) 2.84 0.27 0.09", "O 107 (In2GaZn) 3.03 0.84 -0.10", "O 104 (In2GaZn) 3.23 0.57 -0.28", "O 126 (InGaZn) 3.59 -0.06 -0.10", "In 9 (5 O) 3.60 0.03 0.23", "In 17 (5 O) 3.61 0.68 0.16", "O 75 (GaZn2) 3.68 0.24 0.01", "O 101 (InZn3) 3.70 0.18 0.00", "Zn 57 (4 O) 3.73 0.35 -0.07", "In 22 (5 O) 3.75 0.39 0.05", "Zn 56 (4 O) 3.75 0.53 0.03", "Zn 66 (3 O) 3.89 0.49 0.06", "O 152 (In2Zn2) 3.95 0.51 0.17", "Ga 40 (4 O) 3.97 0.21 0.05"]}, "initial-state_shifts_in_r²SCAN_of_the_cell's_95_O": {"mean_change_from_the_perfect_film_of_the_12_within_4_Å_eV": 0.05, "greatest_eV": {"here": 0.84, "at_the_same_sites_in_the_perfect_film": 0.94}, "number_over_+0.8_eV": {"here": 1, "at_the_same_sites_in_the_perfect_film": 2}}, "mean_seconds_for_one_hole_on_16_vCPUs,_with_the_last_two_starting_from_r²SCAN's_orbitals": {"the start in PBEsol": 302, "r²SCAN": 490, "LAK": 608, "HSE06": 2446}, "run_times": ["r²SCAN ground state, with core levels and field gradients, in VASP, 2 runs (167 to 168 atoms): 566 to 996 s each on 16 vCPUs (Intel Xeon).", "single points with a core hole in r²SCAN, then LAK, then HSE06, in VASP, 2 runs (167 atoms): 3,438 to 4,257 s each on 16 vCPUs (AMD EPYC, Intel Xeon).", "LAK ground state, with core levels and field gradients, in VASP (167 atoms): 1,331 s on 16 vCPUs (AMD EPYC).", "HSE06 ground state, with core levels and field gradients, in VASP (167 atoms): 2,766 s on 16 vCPUs (AMD EPYC)."]}